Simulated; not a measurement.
{"film": "amorphous In–Ga–Zn oxide (In:Ga:Zn = 1:3:6)", "defect": "one Cl in place of an O", "series": "Cl atoms in place of O in amorphous In–Ga–Zn oxide (In:Ga:Zn = 1:3:6), from site to site", "method": "Plane-wave PAW DFT in our DFT code, at the one k-point (¼, ¼, ¼) and at the film's own fixed lattice. r²SCAN found the structures, with the middle of a smooth cutoff at 330 eV in the searches and then at 540 eV. HSE06, DD-PBE0 and HISS are single points at those structures, at 510 eV. DD-PBE0 has 1/ε∞ = 0.288 of exact exchange, by the film's calculated ε∞, and HISS is a double range-separated hybrid. An even number of electrons was relaxed without spin, and then tested for a lower magnetic state in r²SCAN, but not in the hybrids. \"HSE06, relaxed\" is no single point, but has each structure converged again in HSE06. At each charge DFT relaxed starting structures about the site. Where a first round of those gave a form of the wanted sort, with an even number of electrons, a learned potential proposed more. The lowest form of that sort was taken, which needn't be the lowest in the cell. Where hops were searched, it then settled, step by step, into any lower minimum that it reaches with its charge kept, either over less than 0.2 eV or, if that minimum is no hop away, by a way no higher than its lowest hop. The film wasn't annealed about it. At +1 it's the ion Cl⁻ at the chosen O's site, or within 2.5 Å of it. At −1, r²SCAN searched for a form that traps two further electrons on metals, of which one lies within 4.2 Å of that site or of the ion. Where there is none, or the level (+1/−1) lies over the conduction edge, it's a shallow donor as far as this search shows, and any such trap is at most metastable. Its starts had the ion at or beside its site, so that form and level are for an ion that has had no time to diffuse away. Parting into a neutral vacancy and a distant ion is often lower, and is estimated apart, where both were calculated. That adds the vacancy's formation energy to that of the added ion that is its cell's lowest in r²SCAN, with no interaction or barrier. Charge 0 wasn't searched, since all three traps of one electron that we tested gave it to the band in a larger cell. A formation energy has the Fermi level at the same method's conduction edge, counts Cl from ½Cl₂ and O from ½O₂ at rest, and has Kumagai and Oba's correction for a charge's images. A level (q/q′) is the Fermi level at which those charges' lowest forms tie. Unless they say otherwise, levels are counted from the same method's conduction edge in the perfect cell, with its atoms at rest, so a positive one is in the band. The valence edge is that cell's highest filled level, and a level under it means that the holes would rather be in the band. Two charges' forms may lie at different places, and what is calculated from both then includes the energy of that move. The edges are from a 2×2×2 mesh through Γ. Electrons that spread over more than a quarter of the atoms are the band's, and give no value. Atoms' charges and spins, lengths and harmonic wavenumbers are r²SCAN's, the last with all but the defect's own atoms held. A free energy adds the ideal gases, those atoms' modes and an O₂'s spin states, less the chosen O's three modes for each O of the film that those atoms include or replace, and no other change in the film's vibrations or edges. To see whether the glass itself had relaxed, each of r²SCAN's forms was undone and relaxed, which can miss a gain. A form one hop away wasn't, and may include one. It's the end of a hop that was recorded, and others may end lower. In, Ga and Zn count as bonded to O, F or N within 2.65, 2.35 and 2.5 Å, and to Cl within 0.35 more. Two anions are bonded within 2.1 Å, or 2.3 with Cl. A metal's count of O leaves out an added O₂. Its bond to O is broken or made if it passes that length by 0.15 Å on both sides. Coordinates are in Å from the middle of the defect's anions, or from the O that has most of a lone hole, as are a form's distances to the chosen site and to other forms. The film's change leaves out any atom that is added or taken out, with its bonds.", "film's_making": "The film is modelled by 8 cubic, periodic and stoichiometric cells of 154 atoms, with no surface and no hydrogen of their own. A learned potential cooled each from a melt, at 10 K/ps from 1,900 to 700 K, at no pressure. r²SCAN relaxed the cells to zero pressure, though a cube keeps a shear stress of about 1 GPa, and aged them: it put a vacancy (neutral, and +2) or a proton at each O, or a hydride beside each metal atom, relaxed, undid that and relaxed again, and kept any form that was over 0.04 eV lower with no O–O or metal–metal bond. A wider search can still find lower ones. A sputtered or ALD film isn't made so, and its structure may differ.", "known_errors": "At 30 sites of ten such defects in three compositions, r²SCAN's search was repeated with up to twice the starts and other random shakes. Of their 55 forms, 51 kept their energy within 0.05 eV. The other four differed by 0.3 to 0.5 eV (20 to 35% of r²SCAN's mean gap), two each way, so a search can miss a lower form. The two that fell were among the five traps beside F or Cl, so the level (+1/−1) may well be too high, there by 0.15 eV. In cells four times as large, relaxed again in r²SCAN at the lower cutoff and with no new search, 55 formation energies moved by 0.13 eV, and 39 levels by 0.12 (root mean squares; both about 9% of that gap). Those of charged added O, of two holes and of two trapped electrons moved by up to 0.5. At the same structures, 16 r²SCAN levels differed in VASP by 0.04 eV, and 47 formation energies by 0.08 (root mean squares; 3 and 6% of that gap). At 15 sites this defect's formation energy at +1 was higher there, by 0.13 eV (9%) on average, for a reason that we haven't traced. From each method's conduction edge, 27 two-electron levels of added O, and of N, F or Cl in an O's place, lay on average 0.60 eV higher in r²SCAN than in the RPA with G₀W₀'s edge, and 0.42 higher in HSE06 (20 and 14% of G₀W₀'s gap). DD-PBE0's and HISS's differed from the RPA's by 2 and 4% of it (root mean squares).", "lab_check": "No energy or level of this defect in an amorphous film was compared with a measurement, so those and their trends with composition are unchecked. In crystals, the enthalpies of making ZnCl₂, GaCl₃ and InCl₃ from their metals' oxides and Cl₂, with O₂ given off, were compared with measured ones, at 298 K and with r²SCAN's harmonic modes. HSE06's were 0.06 eV off for each Cl (a root mean square; 25% of these small enthalpies), within our bar of 0.2 eV, r²SCAN's 28%, DD-PBE0's 24% and HISS's 9%. HSE06's changes between metals were off by 12% of the measured changes, within our bar of 50%. None has dispersion, which would lower these open crystals, so errors may cancel there. HSE06's gap of amorphous InGaZnO₄ is 21% under measured ones, and DD-PBE0's and HISS's are 8 to 9% over.", "cell": {"atoms": "In7 Ga21 Zn42 O84", "side_Å": 12.53, "film's_density_g/cm³": 5.44}, "site": "cell 1, site 139 (InGaZn), an O that was chosen at random, apart from its cell's others", "that_O_in_the_perfect_film": {"its_metals_(and_how_many_O_each_has)": "Ga at 1.83 Å (4 O), Zn at 2.04 Å (4 O), In at 2.13 Å (5 O)", "Bader_charge_e": -1.27, "electron's_potential_energy_over_the_mean_at_O_eV": 0.09, "atoms_within_3.5_Å_of_it_xyz": "O 0.00 0.00 0.00; Ga 1.73 0.55 0.22; Zn -0.56 -1.95 -0.11; In -1.74 0.43 1.16; O 0.63 -2.52 1.28; O -1.91 1.14 -1.96; O 1.92 1.16 2.00; O -2.39 -1.66 0.90; O 3.12 -0.52 -0.33; O -0.99 -0.32 3.01; Zn 0.25 1.17 3.15; O 2.56 2.17 -0.40; O -1.38 2.35 2.09"}, "cell's_gap_eV": {"r²SCAN": 1.19, "HSE06": 2.36, "DD-PBE0": 3.43, "HISS": 3.23, "HSE06, relaxed": 2.4}, "calculated_static_permittivity_in_the_correction": 11.7, "charges": [{"charge": "+1", "starting_structures": "26", "it_is": "a chloride ion", "its_anions": [{"atom": "Cl", "its_metals_(and_how_many_O_each_has)": "Ga at 2.30 Å (3 O), Zn at 2.57 Å (3 O), In at 2.74 Å (4 O)", "Bader_charge_e": -0.63}], "from_the_chosen_site_Å": 0.38, "film's_change": {"furthest_move": "Zn by 0.71 Å", "move_over_0.5_Å": "1 Zn", "bonds_broken": "1 Zn–O", "bonds_made": "1 Zn–O"}, "atoms_within_3.5_Å_xyz": "Cl 0.00 0.00 0.00; Ga 2.13 0.61 0.64; Zn -0.70 -2.44 0.36; In -2.01 0.16 1.85; O -2.01 1.13 -1.92; O 0.69 -2.71 1.59; O 1.98 0.90 2.40; O 0.41 2.07 -2.54; O -2.37 -1.90 1.31; O 3.26 -0.65 -0.01; Ga -1.07 2.71 -1.62; In -0.67 0.35 -3.34; O -0.44 3.42 -0.04; O -0.10 -1.61 -3.07", "its_own_atoms'_wavenumbers_cm⁻¹": [251, 180, 149], "formation_energy_eV": {"r²SCAN": 1.01, "HSE06": 1.37, "DD-PBE0": 1.76, "HISS": 1.64, "HSE06, relaxed": 1.39}, "of_which_the_images'_correction_in_r²SCAN_eV": 0.12, "to_add_for_a_free_energy_eV": {"against": "1 bar of Cl₂ and 0.2 bar of O₂", "250 °C": -0.07}}, {"charge": "−1", "starting_structures": "40, of which 21 shared their charge with a band, or had no bond to hold it", "it_is": "a chloride ion, with two electrons trapped near it", "its_anions": [{"atom": "Cl", "its_metals_(and_how_many_O_each_has)": "Ga at 2.25 Å (3 O), Zn at 2.46 Å (3 O)", "Bader_charge_e": -0.64}], "trapped_electrons": {"of_the_highest_filled_level": "In with 3 O has 28% (and gains 0.89 e), Zn with 4 O has 6% (and gains 0.08 e)", "closest_of_those_metals": "In–Zn at 2.79 Å, against 3.58 in the perfect film"}, "from_the_chosen_site_Å": 0.43, "film's_change": {"furthest_move": "In by 1.43 Å", "move_over_0.5_Å": "1 In, 5 O and 1 Zn", "bonds_broken": "1 In–O and 3 Zn–O", "bonds_made": "1 Ga–O and 4 Zn–O"}, "atoms_within_3.5_Å_xyz": "Cl 0.00 0.00 0.00; Ga 2.09 0.50 0.68; Zn -0.76 -2.28 0.54; O -2.10 1.30 -2.00; O 1.89 0.73 2.47; O 0.42 2.05 -2.49; O 0.67 -2.71 1.71; Ga -1.03 2.76 -1.59; O 3.29 -0.71 0.04; O -0.15 -1.60 -2.96; In -0.75 0.34 -3.28; O -2.41 -1.89 1.53; O -0.48 3.41 0.04; Zn 0.14 1.05 3.32; O 2.79 2.11 0.06", "its_own_atoms'_wavenumbers_cm⁻¹": [274, 189, 103], "trapped_electrons'_Kohn–Sham_level_from_the_conduction_edge_eV": {"r²SCAN": 0.04, "HSE06": -0.47, "DD-PBE0": -1.34, "HISS": -0.79, "HSE06, relaxed": -0.65}, "formation_energy_eV": {"r²SCAN": 2.43, "HSE06": 2.4, "DD-PBE0": 1.98, "HISS": 2.39, "HSE06, relaxed": 2.34}, "of_which_the_images'_correction_in_r²SCAN_eV": 0.07, "to_add_for_a_free_energy_eV": {"against": "1 bar of Cl₂ and 0.2 bar of O₂"}}], "between_the_charges'_forms_in_r²SCAN_Å": {"+1 and −1": 0.1}, "levels_from_the_conduction_edge_eV": {"(+1/−1)": {"r²SCAN": 0.71, "HSE06": 0.52, "DD-PBE0": 0.11, "HISS": 0.37, "HSE06, relaxed": 0.47}}, "stablest_of_these_charges_at_the_conduction_edge,_before_any_hop": {"r²SCAN": "+1", "HSE06": "+1", "DD-PBE0": "+1", "HISS": "+1", "HSE06, relaxed": "+1"}, "those_methods_agree_on_it": true, "formation_energy_of_this_site's_bare_vacancy,_before_any_settling_elsewhere,_by_charge_eV": {"+2": {"r²SCAN": 3.58, "HSE06": 3.8, "DD-PBE0": 4.7, "HISS": 4.6, "HSE06, relaxed": 3.85}, "0": {"r²SCAN": 3.96, "HSE06": 3.84, "DD-PBE0": 3.92, "HISS": 4.27, "HSE06, relaxed": 3.83}}, "energy_of_filling_it_from_½Cl₂,_with_electrons_at_the_conduction_edge_eV": {"from charge 0 to +1": {"r²SCAN": -2.94, "HSE06": -2.47, "DD-PBE0": -2.16, "HISS": -2.63, "HSE06, relaxed": -2.44}, "from charge +2 to +1": {"r²SCAN": -2.56, "HSE06": -2.43, "DD-PBE0": -2.94, "HISS": -2.95, "HSE06, relaxed": -2.45}}, "if_it_parts_into_that_vacancy_and_a_distant_ion": {"added_ions_compared_in_this_cell": 1, "formation_energy_of_the_lowest_at_−1_eV": {"r²SCAN": -1.45, "HSE06": -1.28, "DD-PBE0": -1.81, "HISS": -1.84, "HSE06, relaxed": -1.31}, "its_sum_with_the_neutral_vacancy's_eV": {"r²SCAN": 2.5, "HSE06": 2.55, "DD-PBE0": 2.11, "HISS": 2.43, "HSE06, relaxed": 2.52}, "that_sum_over_the_searched_form_at_−1_eV": {"r²SCAN": 0.07, "HSE06": 0.16, "DD-PBE0": 0.13, "HISS": 0.04, "HSE06, relaxed": 0.18}, "level_(+1/−1)_with_that_sum,_from_the_conduction_edge_eV": {"r²SCAN": 0.75, "HSE06": 0.59, "DD-PBE0": 0.18, "HISS": 0.39, "HSE06, relaxed": 0.56}}, "notes": ["At charge −1, in r²SCAN, the highest filled level lies over the conduction edge or within 0.3 eV of it, so in a larger cell the band may take its electrons.", "In r²SCAN, HSE06, DD-PBE0, HISS and relaxed HSE06 it's a shallow donor here, unless the ion can leave its site behind, and this form at −1 is at most metastable."], "note_on_the_runs": "A run of rough relaxations has up to four, with the time of all and the steps of the longest.", "run_times": ["rough r²SCAN relaxations of a search, in our DFT code, 28 runs (154 atoms): 112 to 2,215 s each on 4 vCPUs (AMD EPYC, Intel Xeon).", "relaxations with a learned potential, and not DFT (154 atoms): 4 s on one shared H100.", "r²SCAN relaxation and single point, in our DFT code, 2 runs (154 atoms): 308 to 358 s each on 8 vCPUs (Intel Xeon).", "single points in HSE06, DD-PBE0, HISS, with the search for lower states, in our DFT code, 2 runs (154 atoms): 52 to 62 s each on one H100.", "HSE06 relaxation and single point, in our DFT code, 2 runs (154 atoms): 25 to 42 s each on one H100.", "r²SCAN force constants by finite differences, in our DFT code, 3 runs (154 atoms): 139 to 214 s each on 8 vCPUs (AMD EPYC, Intel Xeon).", "the molecule Cl₂ in each method, with its modes, in our DFT code (2 atoms): 319 s on 8 vCPUs (Intel Xeon).", "the molecule O₂ in each method, in our DFT code (2 atoms): 270 s on 8 vCPUs (AMD EPYC).", "rough r²SCAN relaxations of a search, in our DFT code (154 atoms): 11 s on one H200.", "r²SCAN relaxation and single point, in our DFT code (154 atoms): 17 s on one H200.", "single points in HSE06, DD-PBE0, HISS, with the search for lower states, in our DFT code (154 atoms): 40 s on one H200.", "HSE06 relaxation and single point, in our DFT code (154 atoms): 32 s on one H200.", "single points in r²SCAN, HSE06, DD-PBE0, HISS, with the search for lower states, in our DFT code (154 atoms): 99 s on one H200.", "single points in HSE06, with the search for lower states, in our DFT code (154 atoms): 35 s on one H200."]}